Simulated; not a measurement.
{"formula": "LaAu3Ga4", "space_group": "P4/mmm", "property": "electric field gradients and quadrupole couplings", "method": {"name": "r²SCAN", "program": "dft", "known_error": "These runs use's own PAW data, which differ from the ground state's."}, "notes": ["The gradients are for atoms at rest. Vzz is the tensor's principal value of largest size. A coupling is the size of eQVzz/h, for the isotope's tabulated quadrupole moment Q (Stone, IAEA, INDC(NDS)-0833, 2021). A site's number counts its element's sites in the structure's order.", "Spin–orbit coupling is left out, which can move the gradients at and beside Au. In our tests it moved some heavy elements' by next to nothing, and Bi's in Bi₂Se₃ by over half."], "caution": "Some of these results are doubtful; see the notes after them.", "values": {"sites": {"La": {"Vzz_1e21_V_per_m2": 11.0, "asymmetry": 0.0, "isotope": "139La", "quadrupole_coupling_size_MHz": 54.8, "highest_NQR_line_MHz": 11.7}, "Au1": {"Vzz_1e21_V_per_m2": 6.76, "asymmetry": 0.0, "Vzz_axis": "along c", "isotope": "197Au", "quadrupole_coupling_size_MHz": 89.4, "highest_NQR_line_MHz": 44.7}, "Au2": {"Vzz_1e21_V_per_m2": -10.7, "asymmetry": 0.0, "Vzz_axis": "along c (towards a neighbouring Au)", "isotope": "197Au", "quadrupole_coupling_size_MHz": 141, "highest_NQR_line_MHz": 70.5}, "Ga": {"Vzz_1e21_V_per_m2": -2.6, "asymmetry": 0.15, "isotope": "69Ga", "quadrupole_coupling_size_MHz": 10.7, "highest_NQR_line_MHz": 5.39}}}, "structure": {"cell": {"a": 4.363, "c": 8.501}, "sites": [["La", "1a", 0, 0, 0], ["Au", "1b", 0, 0, 0.5], ["Au", "2h", 0.5, 0.5, 0.1601], ["Ga", "4i", 0, 0.5, 0.3265]], "relaxed_in": "r²SCAN", "starting_structure": "a calculated one from the Alexandria database"}, "ground_state": {"method": "r²SCAN", "program": "dft", "energy_above_hull_meV_per_atom": 18, "magnetic_order": "none"}, "notes_on_the_results": {"notes": ["By Löwdin's projections in the DFT code, Au1's d orbitals hold 9.49 electrons, and dxy + dx²−y² − (dxz + dyz)/2 − dz² is −0.03, with z along the axis of Vzz; Au2's d orbitals hold 9.55 electrons, and dxy + dx²−y² − (dxz + dyz)/2 − dz² is −0.03, with z along the axis of Vzz. These counts move charge from anions to cations, so they compare only between sites with like neighbours, and to about 0.03 electron. A positive imbalance makes Vzz more positive, but uneven p orbitals, which aren't counted, often outweigh it.", "The gradient at Au1 and Au2 is less sure than the known error says. Those of linear gold(I) were 11 to 38% too small, and those of square-planar gold(III) up to 1.9 mm/s off, most of all where the measured one is near zero.", "At La and Ga, a coarser mesh of k-points may change the gradient by up to a quarter, or by 0.04 × 10²¹ V/m² where it is small."]}, "run_times": {"this_property": ["r²SCAN single point with electric field gradients (8 atoms, 2,366 k-points): 84 s on 4 vCPUs (Intel Xeon).", "r²SCAN single point with electric field gradients on a coarser k-mesh as a check (8 atoms, 1,152 k-points): 59 s on 4 vCPUs (Intel Xeon).", "r²SCAN single point (8 atoms, 512 k-points): 25 s on 4 vCPUs (AMD EPYC).", "Together these used 11 vCPU-minutes."]}}